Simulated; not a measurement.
{"material": "amorphous SiO₂/largely crystalline HfO₂ with an oxide layer of 50% Al and 50% Po", "family": "dipole layers between amorphous silica and largely crystalline hafnia", "design": {"dopant": "Al", "codopant": "Po", "share": 50}, "added_cations_1e14_per_cm2": {"Al": 3.63, "Po": 3.63}, "method": "Learned potentials made this structure. NEP89 quenched the two films, and PET-MAD relaxed them, and then, with every mass set to 25 u, melted the middle of the stack at 5000 K, held it at 3200 K for 4.5 ps, cooled it to 1400 K in 9 ps and then to 100 K, and relaxed it. r²SCAN at 500 eV (PAW, Γ point, dipole correction) then relaxed it for up to 12 steps, towards 0.12 eV/Å. Atoms tagged 0 stayed where the potentials put them, and those tagged 2 moved as one body. The undoped stacks' and crystalline oxides' values were calculated beforehand in the DFT code, with the same PAW files. A threshold shift is the vacuum step of a blank, which is the same stack with a layer of HfO₂, less this stack's.", "check_against_measurements": "This method missed its check: for six elements, differences between mean shifts were 0.32 V off, where 0.25 was allowed and predicting no change gives 0.44. That supports a large change's direction, and not its size. The other quantities are unchecked. Measured with Al alone, in other stacks: +40 mV for each 10¹⁴/cm² (Suarez-Segovia et al., IEEE Electron Device Letters), and +0.12 V for 0.56 nm of its oxide (Zheng et al., IEEE Transactions on Electron Devices, 2022). No measured shift was compared for Po.", "limits": "There is no silicon channel, gate metal or fixed charge, and the layer was put at the interface by hand. The potentials have no explicit long-range electrostatics. PET-MAD's energies favour large dipoles more than r²SCAN's do, so it probably exaggerates differences between layers. The slab's free faces can set its gap. The melt's height is fixed by an assumed volume for each oxide, which the added thickness mostly repeats.", "note": "This is one small glass. Its step scatters from glass to glass by 0.6 to 1.2 V, depending on the layer, so only the mean of many is a prediction. A state's shares are as the DFT code divides it among the atoms, and another division would give other shares.", "zero_of_the_shifts": "The blank only adds HfO₂ to HfO₂, which should shift nothing, yet its vacuum step lies 0.26 ± 0.05 V from that of the stack with no layer, for an unknown cause. So the zero of these shifts is unsure by about that much, and those from the blank were mostly more negative than the measured ones.", "threshold_shift_of_all_cells_V": {"mean": -0.625, "standard_error": 0.078, "cells": 123, "mean_from_the_stack_with_no_layer": -0.358}, "r2SCAN": {"vacuum_step_hafnia_less_silica_eV": -1.051, "slab_gap_eV": 2.821, "highest_filled_state_shares": {"O": 0.94, "Si": 0.01, "Hf": 0.03, "Al": 0.02, "Po": 0.0}, "lowest_empty_state_shares": {"O": 0.46, "Si": 0.01, "Hf": 0.03, "Al": 0.0, "Po": 0.49}, "threshold_shift_V": -0.81, "largest_force_left_eV_per_angstrom": 0.712, "dopants": {"Al": {"effective_coordination_number": 4.16, "oxygen_bond_angstrom": 1.782, "share_of_its_oxygens_on_Si": 0.29, "share_of_its_oxygens_on_Hf": 0.71}, "Po": {"effective_coordination_number": 3.95, "oxygen_bond_angstrom": 2.106, "share_of_its_oxygens_on_Si": 0.5, "share_of_its_oxygens_on_Hf": 0.29}}, "Si_O_Si_bridges": 39, "oxygens_on_one_Si": 18, "O_O_bonds": 0}, "structure_from_the_learned_potentials": {"cell_angstrom": [10.5, 10.5, 29.0], "elements": "O O O O Si O Si O O O O O Si O O Si Si Si O Si Si O O O Si O Si O O Si O O O Si O O O O O Si Si O O Si O O O O O Si Si O O O O O O Si Si O Si O O O Si Si O O Si O O Si O Hf Hf O O O O O O O O O O O O Hf O O Hf Hf O O O Hf Hf O O Hf O Hf Hf O Hf Hf Hf Hf O O Hf O Hf O O O O O O O O O O Hf O O O O Hf Hf Hf Hf O O O O Hf O Hf O O Hf O O O O Al O O O O O Al O Al Al Po O O Po Po O O Po O O", "tags": "0100111100100001010001101111000100100000111011001000101111110001101011012121122222111221122212221112111211211122221211112111212221121222222121111111111111111111111111", "positions_angstrom": [[7.958, 3.794, 7.602], [6.054, 8.436, 10.035], [5.118, 6.359, 5.302], [9.864, 5.05, 6.051], [3.585, 10.143, 10.312], [0.645, 3.286, 9.668], [3.628, 4.792, 10.555], [6.545, 10.438, 13.754], [9.252, 0.925, 7.753], [0.346, 1.408, 5.62], [2.378, 0.57, 10.676], [6.62, 9.999, 7.616], [1.799, 3.466, 8.564], [5.679, 4.941, 7.39], [5.818, 0.955, 5.443], [6.309, 7.684, 18.813], [1.825, 1.175, 6.298], [5.059, 8.55, 11.316], [1.164, 7.209, 6.508], [4.845, 2.131, 5.993], [5.746, 4.946, 5.758], [6.366, 3.775, 9.646], [6.64, 2.355, 11.778], [1.703, 10.051, 6.303], [10.292, 3.49, 11.008], [4.712, 4.136, 11.604], [8.611, 5.929, 11.758], [7.245, 4.976, 11.909], [5.318, 7.782, 7.631], [0.31, 5.913, 7.082], [3.46, 8.271, 5.957], [10.192, 0.203, 10.102], [8.858, 8.914, 8.782], [5.643, 9.071, 8.565], [4.768, 10.157, 11.468], [2.117, 8.838, 8.382], [7.311, 4.863, 5.293], [4.976, 3.59, 5.241], [1.847, 2.175, 7.586], [2.095, 8.552, 6.783], [9.492, 7.534, 9.411], [1.92, 5.563, 17.974], [7.67, 0.598, 9.906], [9.296, 1.217, 6.124], [8.88, 6.807, 13.094], [3.198, 3.719, 9.356], [4.357, 10.012, 8.882], [9.771, 6.56, 8.108], [8.416, 6.811, 10.402], [6.4, 3.652, 8.074], [5.002, 7.804, 6.031], [8.697, 2.614, 5.547], [8.854, 2.839, 10.607], [8.28, 0.032, 5.574], [0.334, 7.747, 10.347], [8.769, 0.898, 12.363], [2.882, 7.353, 16.186], [8.978, 0.015, 9.066], [7.962, 1.608, 11.138], [0.695, 10.021, 13.33], [6.719, 10.214, 5.978], [3.318, 1.574, 5.72], [5.481, 2.404, 7.503], [0.518, 2.568, 12.126], [5.548, 10.438, 15.002], [8.514, 4.124, 6.105], [3.375, 8.457, 10.732], [6.064, 8.851, 5.354], [6.271, 3.85, 11.226], [5.258, 7.716, 12.66], [1.253, 4.799, 7.815], [4.29, 7.548, 14.006], [6.269, 2.365, 21.935], [3.772, 9.294, 19.592], [7.734, 2.362, 23.328], [9.875, 7.525, 20.051], [10.171, 4.181, 19.944], [1.016, 5.865, 21.938], [1.017, 9.37, 21.935], [1.019, 2.368, 21.945], [8.992, 9.378, 21.737], [3.78, 7.619, 23.694], [10.495, 8.453, 15.186], [7.415, 5.232, 15.715], [6.936, 6.149, 18.656], [6.586, 4.111, 23.757], [3.744, 9.379, 21.738], [7.942, 1.367, 16.824], [3.203, 9.894, 17.587], [3.779, 4.117, 23.704], [5.156, 7.613, 22.228], [7.739, 5.862, 23.326], [5.183, 8.297, 17.819], [1.342, 7.618, 23.747], [8.995, 2.366, 21.746], [5.15, 0.615, 22.227], [3.358, 2.008, 19.688], [6.958, 2.93, 17.354], [2.766, 7.589, 19.689], [10.4, 0.618, 22.23], [9.714, 2.603, 17.788], [0.653, 0.662, 11.709], [9.295, 9.492, 19.457], [6.592, 7.613, 23.753], [3.216, 5.658, 19.593], [8.876, 5.777, 19.582], [7.739, 9.367, 23.324], [8.89, 2.343, 19.602], [2.269, 5.427, 11.206], [1.886, 1.94, 18.073], [2.489, 5.865, 23.324], [6.266, 9.364, 21.938], [2.487, 2.366, 23.332], [9.026, 4.117, 23.701], [7.626, 3.997, 19.733], [1.335, 0.615, 23.756], [7.446, 2.395, 14.794], [9.685, 5.544, 17.658], [4.364, 2.507, 18.003], [0.277, 5.867, 14.883], [9.026, 0.615, 23.702], [8.038, 0.713, 18.731], [10.101, 0.756, 20.198], [0.924, 3.802, 18.12], [6.583, 0.615, 23.753], [4.314, 0.973, 15.058], [3.777, 0.618, 23.7], [1.338, 4.119, 23.759], [10.404, 7.618, 22.225], [3.249, 5.447, 16.336], [3.227, 2.049, 16.373], [10.403, 4.115, 22.233], [4.828, 4.127, 20.134], [8.993, 5.868, 21.741], [9.031, 7.619, 23.694], [3.746, 5.863, 21.741], [2.488, 9.37, 23.322], [3.744, 2.37, 21.746], [5.151, 4.112, 22.232], [7.659, 8.534, 18.797], [6.268, 5.861, 21.942], [5.973, 4.165, 18.495], [5.379, 7.743, 20.15], [4.469, 5.501, 17.931], [9.16, 0.524, 15.216], [2.773, 7.752, 13.514], [1.538, 0.135, 17.901], [9.919, 4.972, 11.523], [6.45, 0.115, 16.339], [1.512, 0.573, 16.034], [2.3, 0.212, 19.695], [4.839, 0.584, 20.126], [0.278, 10.265, 15.088], [2.242, 3.822, 19.745], [7.982, 0.902, 13.926], [3.919, 8.611, 16.657], [0.634, 7.515, 13.466], [4.642, 6.133, 14.707], [4.763, 8.877, 15.037], [6.219, 4.111, 14.538], [2.257, 7.017, 9.602], [4.264, 6.108, 9.845], [4.586, 3.744, 15.717], [9.144, 6.506, 15.928], [0.065, 9.688, 17.998], [2.063, 3.719, 16.227]]}, "structure_after_r2SCAN": {"cell_angstrom": [10.5, 10.5, 29.0], "elements": "O O O O Si O Si O O O O O Si O O Si Si Si O Si Si O O O Si O Si O O Si O O O Si O O O O O Si Si O O Si O O O O O Si Si O O O O O O Si Si O Si O O O Si Si O O Si O O Si O Hf Hf O O O O O O O O O O O O Hf O O Hf Hf O O O Hf Hf O O Hf O Hf Hf O Hf Hf Hf Hf O O Hf O Hf O O O O O O O O O O Hf O O O O Hf Hf Hf Hf O O O O Hf O Hf O O Hf O O O O Al O O O O O Al O Al Al Po O O Po Po O O Po O O", "tags": "0100111100100001010001101111000100100000111011001000101111110001101011012121122222111221122212221112111211211122221211112111212221121222222121111111111111111111111111", "positions_angstrom": [[7.958, 3.794, 7.602], [6.046, 8.391, 10.014], [5.118, 6.359, 5.302], [9.864, 5.05, 6.051], [3.618, 10.106, 10.338], [0.646, 3.267, 9.661], [3.635, 4.792, 10.532], [6.624, 9.837, 13.624], [9.252, 0.925, 7.753], [0.346, 1.408, 5.62], [2.434, 0.564, 10.681], [6.62, 9.999, 7.616], [1.799, 3.466, 8.564], [5.679, 4.941, 7.39], [5.818, 0.955, 5.443], [6.294, 7.012, 18.718], [1.825, 1.175, 6.298], [5.047, 8.417, 11.293], [1.164, 7.209, 6.508], [4.845, 2.131, 5.993], [5.746, 4.946, 5.758], [6.38, 3.73, 9.648], [6.645, 2.311, 11.787], [1.703, 10.051, 6.303], [10.31, 3.438, 11.015], [4.705, 4.108, 11.569], [8.601, 5.875, 11.708], [7.264, 4.922, 11.896], [5.318, 7.782, 7.631], [0.31, 5.913, 7.082], [3.46, 8.271, 5.957], [10.246, 0.188, 10.031], [8.858, 8.914, 8.782], [5.643, 9.071, 8.565], [4.781, 10.03, 11.507], [2.117, 8.838, 8.382], [7.311, 4.863, 5.293], [4.976, 3.59, 5.241], [1.847, 2.175, 7.586], [2.095, 8.552, 6.783], [9.478, 7.528, 9.408], [1.948, 4.954, 17.852], [7.675, 0.591, 9.88], [9.296, 1.217, 6.124], [8.998, 6.774, 12.991], [3.201, 3.723, 9.335], [4.357, 10.012, 8.882], [9.771, 6.56, 8.108], [8.398, 6.76, 10.353], [6.4, 3.652, 8.074], [5.002, 7.804, 6.031], [8.697, 2.614, 5.547], [8.873, 2.779, 10.652], [8.28, 0.032, 5.574], [0.329, 7.7, 10.335], [8.79, 0.703, 12.266], [2.878, 6.764, 16.131], [8.992, 0.013, 9.057], [7.963, 1.553, 11.15], [0.736, 9.897, 13.162], [6.719, 10.214, 5.978], [3.318, 1.574, 5.72], [5.481, 2.404, 7.503], [0.543, 2.53, 12.132], [5.634, 9.882, 14.893], [8.514, 4.124, 6.105], [3.341, 8.422, 10.724], [6.064, 8.851, 5.354], [6.269, 3.816, 11.231], [5.247, 7.427, 12.522], [1.253, 4.799, 7.815], [4.328, 7.077, 13.87], [6.238, 1.63, 21.83], [3.728, 8.622, 19.484], [7.702, 1.628, 23.222], [9.832, 6.799, 19.892], [10.159, 3.44, 19.865], [0.984, 5.13, 21.833], [0.985, 8.635, 21.83], [0.987, 1.633, 21.839], [8.96, 8.643, 21.632], [3.749, 6.884, 23.589], [10.719, 8.014, 14.952], [7.844, 4.955, 15.309], [6.98, 5.5, 18.553], [6.555, 3.376, 23.652], [3.712, 8.644, 21.633], [8.079, 0.924, 16.619], [3.221, 9.265, 17.48], [3.747, 3.382, 23.599], [5.125, 6.878, 22.123], [7.707, 5.127, 23.221], [5.198, 7.647, 17.711], [1.31, 6.883, 23.642], [8.963, 1.631, 21.64], [5.119, -0.12, 22.122], [3.363, 1.338, 19.577], [6.94, 2.747, 16.715], [2.704, 6.931, 19.608], [10.369, -0.117, 22.124], [9.716, 1.962, 17.622], [0.675, 0.614, 11.667], [9.311, 8.73, 19.33], [6.56, 6.878, 23.648], [3.23, 5.033, 19.483], [8.852, 5.01, 19.491], [7.707, 8.632, 23.218], [8.96, 1.626, 19.521], [2.262, 5.416, 11.178], [1.938, 1.318, 17.959], [2.457, 5.13, 23.218], [6.234, 8.63, 21.833], [2.456, 1.632, 23.227], [8.994, 3.382, 23.596], [7.6, 3.208, 19.468], [1.303, -0.12, 23.651], [7.621, 1.785, 14.565], [9.753, 4.779, 17.617], [4.462, 1.848, 17.891], [0.353, 5.376, 14.765], [8.994, -0.12, 23.597], [7.94, 0.268, 18.487], [10.043, -0.01, 20.076], [0.955, 3.203, 17.994], [6.552, -0.12, 23.648], [4.404, 0.426, 14.949], [3.745, -0.117, 23.595], [1.306, 3.384, 23.654], [10.372, 6.883, 22.12], [3.266, 4.859, 16.17], [3.266, 1.483, 16.227], [10.371, 3.38, 22.128], [4.811, 3.435, 20.031], [8.962, 5.133, 21.636], [8.999, 6.884, 23.589], [3.714, 5.128, 21.636], [2.456, 8.635, 23.217], [3.712, 1.635, 21.641], [5.119, 3.377, 22.127], [7.585, 7.965, 18.753], [6.236, 5.126, 21.837], [5.898, 3.475, 18.39], [5.321, 6.969, 20.03], [4.497, 4.855, 17.801], [9.233, -0.067, 15.141], [2.804, 7.352, 13.451], [1.564, -0.498, 17.759], [9.941, 4.936, 11.488], [6.566, -0.352, 16.186], [1.592, 0.034, 15.915], [2.271, -0.444, 19.579], [4.81, -0.114, 20.009], [0.402, 9.8, 14.878], [2.26, 3.192, 19.613], [8.088, 0.259, 13.796], [3.957, 8.001, 16.548], [0.681, 6.907, 13.357], [4.638, 5.644, 14.545], [4.834, 8.339, 14.974], [6.469, 3.443, 14.801], [2.244, 7.019, 9.578], [4.243, 6.111, 9.811], [4.505, 3.158, 15.545], [9.368, 6.055, 16.028], [0.08, 9.028, 17.871], [2.035, 3.127, 16.127]]}, "run_times": ["melt and quench of 2 cells with the learned potential PET-MAD, 64 runs (166 atoms): 2,505 to 5,119 s each on 4 vCPUs (AMD EPYC, Intel Xeon).", "r²SCAN relaxation, 127 runs (166 atoms): 404 to 3,787 s each on 16 vCPUs (AMD EPYC, Intel Xeon).", "HSE06 single point, 4 runs (166 atoms): 652 to 1,815 s each on 16 vCPUs (AMD EPYC, Intel Xeon)."]}